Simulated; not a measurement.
{"formula": "BiHgN", "space_group": "P-1", "property": "vacancy", "of": {"defect": "Hg vacancy", "charge": 0}, "method": {"name": "r²SCAN+rVV10 supercell, relaxed in a fixed cell", "program": "dft", "known_error": "In 25 pure metals the vacancy's energy was 0.3 eV from the measured one on average and up to 1.1 eV off; no alloy or metallic compound was checked, and of magnetic compounds only two oxides, whose O vacancies were 0.3 and 0.9 eV too high."}, "notes": ["An element's sites are numbered in the order in which the structure lists them.", "The values leave out spin–orbit coupling."], "caution": "The crystal's structure or ground state is in some doubt; see the notes after the results.", "structure": {"cell": {"a": 3.345, "b": 9.539, "c": 11.54, "alpha": 80.81, "beta": 92.31, "gamma": 84.49}, "sites": [["Bi", "2i", -0.2078, 0.3354, 0.2781], ["Bi", "2i", 0.3312, 0.3454, 0.7722], ["Hg", "2i", 0.1153, 0.3407, 0.5223], ["Hg", "2i", 0.247, 0.3544, 0.035], ["N", "2i", 0.0224, 0.9971, 0.0477], ["N", "2i", 0.4781, 0.0031, 0.4523]], "relaxed_in": "r²SCAN+rVV10", "starting_structure": "a calculated one from the Alexandria database"}, "values": {"formation_energy_with_its_atom_put_in_its_element_eV": null, "element_as": null, "change_of_net_moment_muB": null}, "ground_state": {"method": "r²SCAN+rVV10", "program": "dft", "energy_above_hull_meV_per_atom": 128, "magnetic_order": "none"}, "notes_on_the_results": {"notes": ["Its energy isn't settled. Of the 31 atoms over 5.2 Å away, it moves 21 by more than the 0.5 Å that is allowed. The largest such move is N's 2.65 Å, so the supercell may be too small for it, or the crystal unstable. The crystal itself has a lower form, into which the defect lets it relax. With the atom put back, the supercell of 48 atoms relaxes to 10 meV per atom under the crystal, or 0.46 eV in all. There N has moved furthest, by 2.46 Å, and to within 0.1 Å the space group is P1. In a metal, so small a gain may come from the sampling of k-points. In a supercell of 48 atoms that repeats every 11.1 Å, the calculation gave −0.13 eV for the vacancy on Hg2, against solid Hg (space group R-3m). The vacancy is set against the supercell relaxed without it, which lies 0.46 eV under the undistorted crystal. A lone vacancy's energy in this crystal may be very different, so nothing here counts as a value. A learned potential (PET-OMat) finds the crystal itself ready to distort, as DFT does, so DFT started from the undistorted crystal. Other minima weren't looked for, and one may be lower.", "The remaining notes are on the crystal's structure and ground state.", "The crystal's relaxation moved far from the starting structure.", "Spin–orbit coupling takes the ground state's density of states at the Fermi level from 0.17 to 0.26 per eV per atom."]}, "run_times": {"this_property": ["The learned potential PET-OMat, relaxations of a supercell with a vacancy (47 atoms, 2 defect positions): 1.9 min on 16 vCPUs (AMD EPYC).", "r²SCAN+rVV10 relaxation in a fixed cell, 3 runs (12 k-points): from 2.9 min (48 atoms, 20 steps) to 8.4 min (47 atoms, 44 steps) on 16 vCPUs (AMD EPYC), summing to 15 min.", "r²SCAN+rVV10 single point, 4 runs: from 7 s (12 atoms, 48 k-points) to 3.7 min (48 atoms, 120 k-points) on 16 vCPUs (AMD EPYC), summing to 8.1 min.", "Together these used 6.7 vCPU-hours.", "Its runs, timed or not, include those on the perfect crystal, but not any shared ones behind its element's energy."]}}